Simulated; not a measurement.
{"material": "amorphous SiO₂/largely crystalline HfO₂ with an oxide layer of 75% Na and 25% Sn", "family": "dipole layers between amorphous silica and largely crystalline hafnia", "design": {"dopant": "Sn", "codopant": "Na", "share": 75}, "added_cations_1e14_per_cm2": {"Na": 5.44, "Sn": 1.81}, "method": "Learned potentials made this structure. NEP89 quenched the two films, and PET-MAD relaxed them, and then, with every mass set to 25 u, melted the middle of the stack at 5000 K, held it at 3200 K for 4.5 ps, cooled it to 1400 K in 9 ps and then to 100 K, and relaxed it. r²SCAN at 500 eV (PAW, Γ point, dipole correction) then relaxed it for up to 12 steps, towards 0.12 eV/Å. Atoms tagged 0 stayed where the potentials put them, and those tagged 2 moved as one body. The undoped stacks' and crystalline oxides' values were calculated beforehand in the DFT code, with the same PAW files. A threshold shift is the vacuum step of a blank, which is the same stack with a layer of HfO₂, less this stack's.", "check_against_measurements": "This method missed its check: for six elements, differences between mean shifts were 0.32 V off, where 0.25 was allowed and predicting no change gives 0.44. That supports a large change's direction, and not its size. The other quantities are unchecked. No measured shift was compared for Na. No measured shift was compared for Sn.", "limits": "There is no silicon channel, gate metal or fixed charge, and the layer was put at the interface by hand. The potentials have no explicit long-range electrostatics. PET-MAD's energies favour large dipoles more than r²SCAN's do, so it probably exaggerates differences between layers. The slab's free faces can set its gap. The melt's height is fixed by an assumed volume for each oxide, which the added thickness mostly repeats.", "note": "This is one small glass. Its step scatters from glass to glass by 0.6 to 1.2 V, depending on the layer, so only the mean of many is a prediction. A state's shares are as the DFT code divides it among the atoms, and another division would give other shares.", "zero_of_the_shifts": "The blank only adds HfO₂ to HfO₂, which should shift nothing, yet its vacuum step lies 0.26 ± 0.05 V from that of the stack with no layer, for an unknown cause. So the zero of these shifts is unsure by about that much, and those from the blank were mostly more negative than the measured ones.", "threshold_shift_of_all_cells_V": {"mean": -1.238, "standard_error": 0.077, "cells": 121, "mean_from_the_stack_with_no_layer": -0.966}, "r2SCAN": {"vacuum_step_hafnia_less_silica_eV": -1.901, "slab_gap_eV": 2.25, "highest_filled_state_shares": {"Si": 0.04, "O": 0.94, "Hf": 0.0, "Sn": 0.0, "Na": 0.02}, "lowest_empty_state_shares": {"Si": 0.04, "O": 0.56, "Hf": 0.05, "Sn": 0.34, "Na": 0.01}, "threshold_shift_V": -0.016, "largest_force_left_eV_per_angstrom": 0.031, "dopants": {"Na": {"effective_coordination_number": 3.66, "oxygen_bond_angstrom": 2.341, "share_of_its_oxygens_on_Si": 0.85, "share_of_its_oxygens_on_Hf": 0.35}, "Sn": {"effective_coordination_number": 4.35, "oxygen_bond_angstrom": 1.99, "share_of_its_oxygens_on_Si": 0.56, "share_of_its_oxygens_on_Hf": 0.56}}, "Si_O_Si_bridges": 38, "oxygens_on_one_Si": 20, "O_O_bonds": 0}, "structure_from_the_learned_potentials": {"cell_angstrom": [10.5, 10.5, 28.0], "elements": "Si Si O O Si O Si O O O O O Si O O O Si O O O O Si O O Si O O O O O Si O O O O O O Si O O Si O O O Si O O O O O O Si O Si O O O Si O Si Si O Si Si Si Si Si O Si O Si O O O O Hf O Hf O O Hf O O Hf Hf Hf O Hf Hf O Hf O O O O O O O O Hf Hf O O O Hf Hf O Hf O O O O O Hf O O Hf Hf O O O Hf O O O O O Hf O O O Hf Hf O O O O Hf Hf Hf O O O O Sn Na Na Na O O Na O Na Na O O O O Sn", "tags": "111011001010100101001111001110011000111011100111001000000111101000000110222122221111121121111222212122212212221121122211112111211122212211212121111111111111111", "positions_angstrom": [[9.32, 6.92, 11.439], [7.106, 8.185, 16.435], [9.601, 7.532, 9.896], [8.092, 8.083, 7.572], [0.023, 1.725, 8.306], [9.015, 8.076, 12.543], [3.524, 4.917, 7.597], [3.116, 3.634, 6.653], [2.859, 1.618, 10.036], [4.098, 6.416, 5.105], [4.013, 3.513, 11.234], [0.769, 2.7, 5.676], [3.053, 0.83, 14.077], [2.774, 8.664, 6.075], [2.64, 6.227, 7.238], [7.61, 1.66, 9.557], [5.498, 5.743, 5.737], [6.971, 6.628, 16.952], [1.29, 6.825, 5.149], [4.812, 10.078, 5.669], [10.428, 0.293, 7.713], [2.792, 3.263, 10.178], [0.016, 5.994, 12.036], [3.109, 10.154, 12.982], [6.309, 0.128, 5.863], [5.06, 5.32, 7.244], [2.832, 2.305, 13.305], [1.432, 3.608, 11.008], [3.182, 4.42, 9.095], [6.863, 2.955, 7.307], [2.055, 2.389, 6.632], [5.1, 1.73, 9.001], [4.403, 0.899, 14.942], [10.346, 6.828, 7.49], [1.585, 2.335, 8.19], [8.13, 5.674, 8.585], [1.75, 0.819, 15.043], [8.798, 2.23, 10.51], [5.38, 3.03, 13.286], [6.619, 6.899, 5.681], [0.642, 3.737, 18.295], [10.204, 1.686, 9.944], [7.937, 6.114, 11.208], [3.594, 10.123, 8.104], [2.75, 7.057, 5.844], [8.802, 3.832, 10.472], [6.224, 4.441, 10.102], [9.499, 10.064, 14.18], [6.418, 1.572, 5.104], [9.166, 7.465, 5.25], [8.426, 1.613, 11.954], [3.431, 10.082, 6.498], [10.021, 4.987, 5.739], [7.791, 7.989, 5.964], [2.642, 0.963, 6.134], [6.151, 4.342, 5.13], [6.517, 0.387, 7.448], [3.432, 9.244, 11.529], [7.305, 3.775, 15.915], [3.985, 0.593, 9.403], [3.914, 3.46, 12.829], [9.66, 3.036, 7.659], [7.682, 4.971, 10.031], [9.029, 7.041, 8.411], [10.364, 6.546, 5.88], [6.956, 3.012, 5.673], [6.589, 1.735, 8.334], [8.534, 3.008, 5.277], [9.867, 3.431, 6.084], [2.913, 7.256, 14.932], [9.088, 8.495, 14.113], [7.341, 9.453, 5.411], [6.027, 7.501, 22.89], [8.419, 9.25, 20.882], [3.219, 0.5, 22.837], [5.711, 2.423, 15.179], [5.698, 2.251, 21.079], [9.836, 0.497, 21.368], [6.026, 0.501, 22.89], [3.17, 9.252, 20.88], [1.407, 7.905, 16.013], [7.188, 4.082, 18.462], [2.032, 4.351, 18.832], [5.861, 4.96, 17.109], [8.616, 3.235, 17.23], [7.17, 9.25, 22.467], [10.431, 4.092, 16.83], [1.007, 2.638, 15.568], [4.585, 7.501, 21.363], [8.197, 8.98, 17.335], [4.513, 9.326, 18.271], [4.045, 5.756, 17.338], [0.528, 9.498, 17.109], [5.698, 5.75, 21.078], [3.169, 2.252, 20.881], [0.777, 0.497, 22.893], [3.169, 5.754, 20.881], [10.244, 7.708, 14.924], [8.467, 4.002, 22.842], [2.681, 6.428, 18.741], [1.922, 5.748, 22.468], [6.026, 4.002, 22.892], [0.447, 9.249, 21.08], [4.446, 7.58, 19.27], [7.172, 5.75, 22.468], [1.922, 2.248, 22.468], [7.608, 8.249, 14.866], [7.171, 2.25, 22.468], [0.777, 3.999, 22.896], [3.217, 4.0, 22.836], [9.627, 1.686, 16.036], [1.074, 7.571, 19.307], [8.419, 2.252, 20.884], [9.349, 0.069, 17.401], [2.962, 0.366, 18.456], [3.219, 7.501, 22.839], [9.834, 7.498, 21.368], [4.586, 4.002, 21.364], [4.662, 3.63, 19.238], [1.231, 4.553, 14.694], [5.338, 0.483, 19.248], [3.055, 5.311, 15.465], [0.447, 5.749, 21.081], [4.963, 4.509, 15.376], [4.516, 10.23, 10.652], [10.174, 0.178, 19.194], [0.446, 2.249, 21.083], [6.297, 2.244, 19.04], [2.783, 8.457, 17.623], [1.576, 6.188, 16.92], [0.778, 7.498, 22.893], [1.923, 9.247, 22.467], [9.834, 3.998, 21.369], [1.11, 2.209, 17.92], [8.468, 7.501, 22.843], [8.468, 0.499, 22.841], [7.212, 1.292, 14.702], [1.393, 9.532, 18.977], [4.586, 0.502, 21.365], [3.23, 2.464, 18.221], [5.697, 9.251, 21.077], [7.935, 1.51, 18.027], [8.419, 5.753, 20.883], [5.209, 2.364, 17.258], [8.937, 1.413, 13.859], [4.934, 6.083, 11.062], [8.488, 6.112, 18.7], [0.95, 9.042, 8.818], [2.795, 3.276, 16.366], [4.21, 7.954, 11.985], [1.178, 0.692, 11.399], [2.068, 9.278, 10.723], [4.707, 8.499, 14.083], [6.017, 2.409, 11.178], [5.657, 8.908, 16.693], [10.456, 2.71, 13.649], [3.209, 4.856, 13.267], [9.798, 3.933, 19.155], [0.984, 4.442, 12.733]]}, "structure_after_r2SCAN": {"cell_angstrom": [10.5, 10.5, 28.0], "elements": "Si Si O O Si O Si O O O O O Si O O O Si O O O O Si O O Si O O O O O Si O O O O O O Si O O Si O O O Si O O O O O O Si O Si O O O Si O Si Si O Si Si Si Si Si O Si O Si O O O O Hf O Hf O O Hf O O Hf Hf Hf O Hf Hf O Hf O O O O O O O O Hf Hf O O O Hf Hf O Hf O O O O O Hf O O Hf Hf O O O Hf O O O O O Hf O O O Hf Hf O O O O Hf Hf Hf O O O O Sn Na Na Na O O Na O Na Na O O O O Sn", "tags": "111011001010100101001111001110011000111011100111001000000111101000000110222122221111121121111222212122212212221121122211112111211122212211212121111111111111111", "positions_angstrom": [[9.328, 7.017, 11.396], [7.165, 8.434, 16.329], [9.6, 7.598, 9.859], [8.092, 8.083, 7.572], [0.021, 1.73, 8.306], [9.046, 8.21, 12.464], [3.524, 4.917, 7.597], [3.116, 3.634, 6.653], [2.838, 1.594, 10.018], [4.098, 6.416, 5.105], [4.008, 3.441, 11.179], [0.769, 2.7, 5.676], [3.188, 1.014, 14.099], [2.774, 8.664, 6.075], [2.64, 6.227, 7.238], [7.604, 1.686, 9.564], [5.498, 5.743, 5.737], [7.01, 6.893, 16.84], [1.29, 6.825, 5.149], [4.812, 10.078, 5.669], [10.43, 0.289, 7.742], [2.781, 3.24, 10.127], [0.062, 6.119, 11.951], [3.258, 10.369, 12.976], [6.309, 0.128, 5.863], [5.06, 5.32, 7.244], [2.908, 2.531, 13.418], [1.435, 3.632, 10.959], [3.178, 4.428, 9.088], [6.863, 2.955, 7.307], [2.055, 2.389, 6.632], [5.088, 1.754, 8.972], [4.539, 1.133, 14.961], [10.346, 6.828, 7.49], [1.585, 2.335, 8.19], [8.13, 5.674, 8.585], [1.88, 0.974, 15.056], [8.802, 2.287, 10.49], [5.456, 3.222, 13.194], [6.619, 6.899, 5.681], [0.776, 4.124, 18.121], [10.203, 1.727, 9.941], [7.962, 6.178, 11.209], [3.594, 10.123, 8.104], [2.75, 7.057, 5.844], [8.807, 3.886, 10.459], [6.217, 4.508, 10.153], [9.586, 10.251, 14.064], [6.418, 1.572, 5.104], [9.166, 7.465, 5.25], [8.436, 1.709, 11.952], [3.431, 10.082, 6.498], [10.021, 4.987, 5.739], [7.791, 7.989, 5.964], [2.642, 0.963, 6.134], [6.151, 4.342, 5.13], [6.517, 0.387, 7.448], [3.508, 9.342, 11.568], [7.422, 4.069, 15.742], [3.989, 0.604, 9.384], [3.973, 3.619, 12.756], [9.66, 3.036, 7.659], [7.677, 5.022, 10.048], [9.029, 7.041, 8.411], [10.364, 6.546, 5.88], [6.956, 3.012, 5.673], [6.589, 1.735, 8.334], [8.534, 3.008, 5.277], [9.867, 3.431, 6.084], [2.996, 7.546, 14.763], [9.154, 8.685, 14.013], [7.341, 9.453, 5.411], [6.172, 7.948, 22.697], [8.564, 9.697, 20.689], [3.364, 0.948, 22.644], [5.842, 2.699, 15.072], [5.843, 2.698, 20.886], [9.981, 0.944, 21.175], [6.171, 0.948, 22.697], [3.315, 9.699, 20.687], [1.5, 8.235, 15.837], [7.365, 4.416, 18.291], [2.165, 4.745, 18.673], [5.879, 5.202, 16.999], [8.746, 3.562, 17.032], [7.316, 9.697, 22.274], [10.574, 4.373, 16.636], [1.185, 2.871, 15.443], [4.73, 7.948, 21.17], [8.243, 9.231, 17.25], [4.59, 9.725, 18.062], [4.133, 6.142, 17.146], [0.546, 9.786, 16.959], [5.843, 6.197, 20.885], [3.314, 2.699, 20.688], [0.922, 0.945, 22.7], [3.314, 6.201, 20.688], [10.312, 7.911, 14.823], [8.612, 4.449, 22.649], [2.802, 6.821, 18.557], [2.068, 6.195, 22.275], [6.172, 4.449, 22.698], [0.592, 9.696, 20.887], [4.553, 8.01, 19.083], [7.317, 6.197, 22.275], [2.067, 2.696, 22.275], [7.677, 8.481, 14.765], [7.316, 2.697, 22.275], [0.922, 4.446, 22.703], [3.363, 4.448, 22.643], [9.776, 1.941, 15.912], [1.218, 7.984, 19.146], [8.564, 2.699, 20.69], [9.372, 0.351, 17.258], [3.044, 0.75, 18.266], [3.364, 7.948, 22.646], [9.98, 7.946, 21.175], [4.731, 4.449, 21.171], [4.83, 4.114, 19.042], [1.354, 4.787, 14.55], [5.39, 0.929, 19.057], [3.151, 5.618, 15.284], [0.592, 6.196, 20.888], [5.054, 4.81, 15.222], [4.57, 10.271, 10.625], [10.26, 0.58, 19.002], [0.591, 2.696, 20.89], [6.463, 2.641, 18.886], [2.882, 8.854, 17.407], [1.652, 6.544, 16.773], [0.924, 7.946, 22.7], [2.069, 9.694, 22.274], [9.98, 4.445, 21.176], [1.253, 2.582, 17.834], [8.613, 7.948, 22.65], [8.613, 0.946, 22.648], [7.342, 1.516, 14.715], [1.48, 9.938, 18.764], [4.731, 0.949, 21.172], [3.349, 2.848, 18.132], [5.842, 9.699, 20.884], [8.026, 1.845, 17.858], [8.564, 6.2, 20.69], [5.349, 2.818, 17.123], [9.044, 1.612, 13.818], [4.922, 6.177, 11.093], [8.562, 6.478, 18.502], [0.95, 9.072, 8.882], [2.922, 3.595, 16.257], [4.305, 8.078, 12.051], [1.172, 0.734, 11.423], [2.117, 9.334, 10.806], [4.924, 8.729, 14.072], [6.021, 2.429, 11.145], [5.734, 9.206, 16.514], [10.569, 2.894, 13.55], [3.298, 5.058, 13.07], [9.949, 4.384, 18.983], [1.043, 4.586, 12.616]]}, "run_times": ["melt and quench of 2 cells with the learned potential PET-MAD, 64 runs (159 atoms): 3,221 to 5,228 s each on 4 vCPUs (AMD EPYC, Intel Xeon).", "r²SCAN relaxation, 124 runs (159 atoms): 97 to 925 s each on 16 vCPUs (AMD EPYC, Intel Xeon).", "HSE06 single point, 4 runs (159 atoms): 355 to 766 s each on 16 vCPUs (AMD EPYC, Intel Xeon)."]}